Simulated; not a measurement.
{"formula": "Sr3IrO6", "space_group": "P2_1/c", "property": "phonon spectrum", "method": {"name": "harmonic phonons by finite displacements in r²SCAN", "program": "Our DFT code for the forces and phonopy 4.13 for the interpolation, with our own scripts for the force constants and sums", "known_error": "In our tests of r²SCAN, 11 of 136 crystals with a measured structure had an imaginary mode, and in 7 crystals whose lowest mode was at 20i to 73i cm⁻¹, VASP's lay within 9 cm⁻¹ of it."}, "notes": ["The force constants are from frozen waves at 8 distinct wavevectors, on a superlattice that is at least 11 Å across.", "The LO–TO splitting is from Born charges and ε∞ found by perturbation theory in our DFT code with PBEsol+U, on the crystal as relaxed in PBEsol+U, with a U of 2.5 eV on Ir, so the longitudinal modes and the highest frequency are less sure than the rest.", "The zone's boundary is listed only where a wave doubles the cell.", "The dispersion's lines are in the reciprocal axes of the conventional cell, and run from Γ up to the wave that doubles the primitive cell. A point with * is interpolated, which is least sure for the lowest branches, and can make a real mode imaginary. At ζ = 0 the longitudinal modes have their shift for that direction.", "A negative frequency is an imaginary one.", "Wavevectors q are in the reciprocal axes of the conventional cell.", "The values leave out spin–orbit coupling.", "The remaining notes are on the crystal's structure and ground state.", "With spin–orbit coupling a gap in r²SCAN is usually too narrow, so it needn't be nearer the real one than the gap without.", "The magnetic orders were compared without spin–orbit coupling, which is strong on Ir, and can change which is lowest.", "r²SCAN can choose the wrong magnetic order, or give one to a crystal that really has none."], "caution": "Some of these results are doubtful; see the notes after them.", "values": {"has_imaginary_modes": null, "highest_frequency_cm-1": 730, "optical_frequencies_at_gamma_cm-1": [71, 87, 91, 92, 99, 105, 106, 112, 115, 121, 124, 124, 142, 147, 152, 159, 162, 171, 177, 181, 192, 194, 196, 197, 204, 233, 246, 254, 278, 286, 296, 306, 321, 344, 351, 360, 363, 374, 383, 391, 395, 400, 400, 410, 422, 544, 545, 550, 561, 563, 568, 580, 582, 607, 633, 709, 730], "frequencies_at_zone_boundary_cm-1": {"q = (1/2, 0, 0)": [-7, 46, 67, 71, 79, 81, 91, 98, 98, 100, 102, 115, 133, 138, 140, 141, 142, 148, 159, 161, 164, 164, 169, 184, 195, 196, 204, 210, 240, 245, 265, 276, 293, 298, 313, 313, 358, 366, 366, 369, 372, 380, 380, 391, 412, 423, 423, 425, 542, 546, 559, 566, 568, 568, 579, 588, 692, 696, 712, 718], "q = (0, 0, 1/2)": [45, 45, 53, 53, 81, 81, 100, 100, 108, 108, 123, 123, 128, 128, 134, 134, 144, 144, 161, 161, 167, 167, 188, 188, 195, 195, 203, 203, 239, 239, 270, 270, 293, 293, 316, 316, 350, 350, 367, 367, 389, 389, 396, 396, 406, 406, 411, 411, 546, 546, 555, 555, 572, 572, 581, 581, 671, 671, 720, 720], "q = (0, 1/2, 1/2)": [47, 47, 75, 75, 83, 83, 86, 86, 96, 96, 110, 110, 138, 138, 143, 143, 148, 148, 157, 157, 167, 167, 179, 179, 195, 195, 209, 209, 234, 234, 266, 266, 306, 306, 323, 323, 355, 355, 371, 371, 373, 373, 388, 388, 413, 413, 419, 419, 548, 548, 564, 564, 566, 566, 585, 585, 694, 694, 713, 713], "q = (1/2, 1/2, 0)": [51, 51, 73, 73, 85, 85, 91, 91, 92, 92, 101, 101, 112, 112, 127, 127, 141, 141, 157, 157, 174, 174, 193, 193, 195, 195, 201, 201, 232, 232, 286, 286, 307, 307, 315, 315, 355, 355, 363, 363, 380, 380, 384, 384, 418, 418, 424, 424, 554, 554, 559, 559, 584, 584, 601, 601, 654, 654, 716, 716], "q = (0, 1/2, 0)": [62, 62, 76, 76, 79, 79, 92, 92, 103, 103, 108, 108, 114, 114, 142, 142, 143, 143, 158, 158, 172, 172, 181, 181, 200, 200, 208, 208, 231, 231, 267, 267, 309, 309, 322, 322, 350, 350, 367, 367, 383, 383, 386, 386, 410, 410, 421, 421, 544, 544, 569, 569, 579, 579, 583, 583, 680, 680, 715, 715], "q = (1/2, 0, 1/2)": [63, 63, 75, 75, 81, 81, 87, 87, 98, 98, 101, 101, 126, 126, 132, 132, 148, 148, 154, 154, 176, 176, 187, 187, 192, 192, 203, 203, 237, 237, 281, 281, 292, 292, 310, 310, 362, 362, 369, 369, 373, 373, 388, 388, 418, 418, 423, 423, 546, 546, 566, 566, 572, 572, 582, 582, 683, 683, 716, 716], "q = (1/2, 1/2, 1/2)": [66, 66, 69, 69, 78, 78, 97, 97, 100, 100, 102, 102, 114, 114, 124, 124, 127, 127, 162, 162, 168, 168, 185, 185, 198, 198, 205, 205, 239, 239, 275, 275, 306, 306, 316, 316, 358, 358, 364, 364, 381, 381, 382, 382, 420, 420, 422, 422, 558, 558, 566, 566, 572, 572, 610, 610, 633, 633, 718, 718]}, "dispersion_cm-1": {"(ζ, 0, 0)": {"ζ = 0": [0, 0, 0, 71, 91, 91, 92, 99, 105, 106, 112, 115, 124, 124, 129, 147, 149, 152, 159, 162, 171, 177, 192, 194, 196, 197, 204, 205, 233, 246, 254, 280, 286, 296, 306, 322, 344, 356, 360, 374, 383, 386, 391, 400, 400, 406, 410, 422, 544, 545, 550, 561, 568, 579, 580, 607, 633, 667, 709, 730], "ζ = 1/4*": [39, 45, 56, 71, 75, 83, 90, 99, 101, 105, 109, 118, 120, 131, 136, 140, 141, 148, 157, 161, 166, 172, 179, 189, 198, 201, 204, 208, 234, 246, 261, 282, 292, 296, 308, 317, 353, 357, 358, 369, 381, 383, 390, 391, 405, 416, 417, 423, 542, 549, 555, 557, 567, 574, 587, 588, 669, 680, 713, 726], "ζ = 1/2": [-7, 46, 67, 71, 79, 81, 91, 98, 98, 100, 102, 115, 133, 138, 140, 141, 142, 148, 159, 161, 164, 164, 169, 184, 195, 196, 204, 210, 240, 245, 265, 276, 293, 298, 313, 313, 358, 366, 366, 369, 372, 380, 380, 391, 412, 423, 423, 425, 542, 546, 559, 566, 568, 568, 579, 588, 692, 696, 712, 718]}, "(0, ζ, 0)": {"ζ = 0": [0, 0, 0, 71, 87, 91, 93, 99, 106, 106, 112, 115, 121, 124, 124, 142, 147, 155, 162, 170, 171, 177, 181, 194, 196, 197, 204, 209, 233, 246, 255, 278, 286, 296, 307, 321, 351, 360, 363, 369, 374, 391, 395, 400, 400, 401, 412, 422, 544, 545, 561, 563, 568, 575, 582, 607, 633, 660, 709, 730], "ζ = 1/4*": [36, 43, 69, 75, 81, 85, 92, 98, 100, 108, 111, 115, 118, 125, 125, 134, 144, 148, 158, 169, 171, 173, 177, 192, 195, 197, 207, 212, 231, 240, 259, 275, 296, 307, 313, 319, 351, 356, 364, 369, 376, 387, 389, 395, 406, 406, 415, 424, 542, 545, 565, 567, 571, 577, 580, 599, 654, 670, 710, 727], "ζ = 1/2": [62, 62, 76, 76, 79, 79, 92, 92, 103, 103, 108, 108, 114, 114, 142, 142, 143, 143, 158, 158, 172, 172, 181, 181, 200, 200, 208, 208, 231, 231, 267, 267, 309, 309, 322, 322, 350, 350, 367, 367, 383, 383, 386, 386, 410, 410, 421, 421, 544, 544, 569, 569, 579, 579, 583, 583, 680, 680, 715, 715]}, "(0, 0, ζ)": {"ζ = 0": [0, 0, 0, 71, 91, 92, 92, 99, 105, 106, 112, 115, 124, 124, 132, 144, 147, 152, 159, 162, 177, 178, 192, 192, 194, 196, 197, 212, 233, 246, 254, 278, 286, 297, 306, 322, 344, 360, 361, 374, 383, 386, 391, 399, 400, 400, 410, 422, 544, 550, 550, 561, 568, 578, 579, 607, 633, 654, 709, 730], "ζ = 1/4*": [24, 28, 55, 63, 74, 78, 100, 102, 102, 112, 114, 120, 124, 133, 137, 143, 144, 147, 152, 164, 165, 184, 187, 189, 193, 197, 198, 209, 234, 245, 260, 276, 288, 296, 310, 321, 346, 356, 363, 372, 386, 388, 393, 399, 401, 402, 409, 419, 544, 549, 552, 559, 569, 578, 579, 589, 657, 662, 712, 727], "ζ = 1/2": [45, 45, 53, 53, 81, 81, 100, 100, 108, 108, 123, 123, 128, 128, 134, 134, 144, 144, 161, 161, 167, 167, 188, 188, 195, 195, 203, 203, 239, 239, 270, 270, 293, 293, 316, 316, 350, 350, 367, 367, 389, 389, 396, 396, 406, 406, 411, 411, 546, 546, 555, 555, 572, 572, 581, 581, 671, 671, 720, 720]}}, "density_of_states": {"bin_width_cm-1": 40, "percent_of_modes": [1, 7, 14, 11, 10, 7, 3, 7, 4, 10, 7, 0, 0, 4, 9, 0, 3, 3, 1], "percent_imaginary": "<0.1"}, "mean_frequency_cm-1": null, "zero_point_energy_meV_per_atom": null, "vibrational_entropy_J_per_K_mol_atoms": null, "isochoric_heat_capacity_J_per_K_mol_atoms": null}, "structure": {"cell": {"a": 5.817, "b": 6.055, "c": 10.133, "beta": 124.63}, "sites": [["Sr", "2a", 0, 0, 0], ["Sr", "4e", 0.263, 0.0536, 0.7477], ["Ir", "2d", 0.5, 0, 0.5], ["O", "4e", 0.1819, 0.0416, 0.2812], ["O", "4e", 0.2764, 0.6765, 0.0455], ["O", "4e", 0.3919, 0.2355, 0.0608]], "relaxed_in": "r²SCAN", "starting_structure": "a calculated one from the Open Quantum Materials Database"}, "ground_state": {"method": "r²SCAN", "program": "our DFT code", "energy_above_hull_meV_per_atom": 14, "magnetic_order": "antiferromagnetic"}, "notes_on_the_results": {"notes": ["It isn't settled whether any mode is imaginary. The lowest calculated mode is 7i cm⁻¹ at q = (1/2, 0, 0). That mode's stiffness is within the calculation's noise of zero. It has 66% of its kinetic energy on Sr and 34% on O. O moves furthest.", "The optical frequencies at Γ are without the shift of the longitudinal modes, which takes none above the highest.", "The sums over the modes don't count as values, since they need every mode to be real, which is in doubt. With every imaginary mode taken as a real one of the same size, the sums over the zone give a mean frequency of 298 cm⁻¹, a zero-point energy of 55.3 meV per atom, and at 298 K an entropy of 24.4 and a heat capacity of 20.4 J/(K·mol of atoms). The lowest gap in the spectrum runs from 214 to 230 cm⁻¹.", "The forces are those of its calculated antiferromagnetic order at 0 K.", "The remaining notes are on the crystal's structure and ground state.", "The crystal lies 14 meV per atom above another structure of this formula, one built by analogy with a form of Sr₃WO₆, in space group P1.", "Without a U, the gap in r²SCAN of a compound with moments on an open d shell can be several times too narrow."]}, "run_times": {"this_property": ["Our DFT code, r²SCAN single point, 146 runs (spin-polarised): from 40 s (20 atoms, 192 k-points) to 6.2 min (40 atoms, 96 k-points) on 16 vCPUs, summing to 4.3 h.", "Our DFT code, PBEsol+U single point, 2 runs (20 atoms, spin-polarised): 18 s (36 k-points) and 92 s (140 k-points) on 4 vCPUs (Intel Xeon).", "Our DFT code, PBEsol+U single point (20 atoms, 192 k-points, spin-polarised): 4 s on one H100 GPU.", "Our DFT code, PBEsol+U relaxation (20 atoms, 72 k-points, spin-polarised, 5 steps): 45 s on 4 vCPUs (Intel Xeon 6975P-C).", "Our DFT code, PBEsol+U single point with band energies, 2 runs (20 atoms, 140 k-points, spin-polarised): 1.7 min (bands at 67 k-points) and 2.4 min (bands at 240 k-points) on 4 vCPUs (Intel Xeon 6975P-C).", "Our DFT code, PBEsol+U single point with band energies (20 atoms, 140 k-points, bands at 15 k-points, spin-polarised): 26 s on 16 vCPUs (Intel Xeon).", "Our DFT code, PBEsol+U DFPT permittivity and Born charges with their ground state (20 atoms, 140 k-points, 192-point k-mesh for the field's response in a reduced basis, spin-polarised): 4.3 min on one H100 GPU.", "phonopy, phonon spectrum and thermal properties from given force constants (20 atoms): 7 s on 4 vCPUs (AMD EPYC).", "phonopy, phonon density of states from given force constants (20 atoms): 3 s on 4 vCPUs (AMD EPYC).", "phonopy, phonon dispersion from given force constants (20 atoms): 2 s on 4 vCPUs (AMD EPYC).", "Together these used 69 vCPU-hours and 4.4 min of an H100."]}}